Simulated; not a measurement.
{"property": "adsorption energy", "adsorbate": "AlMe2Cl", "adsorbate_name": "chlorodimethylaluminium", "adsorbate_formula": "C2H6AlCl", "surface": "bare monoclinic HfO₂(-111)", "series": ["Adsorption of the methylaluminium chlorides on bare monoclinic HfO₂(-111), changing the number of Cl", "Adsorption of compounds of Al on bare monoclinic HfO₂(-111), changing the ligands", "Adsorption of AlMe2Cl on bare oxides, changing the oxide", "Adsorption of AlMe2Cl on bare HfO₂, changing its form and face", "Adsorption of AlMe2Cl on monoclinic HfO₂(-111), changing how the surface is ended"], "definition": "The energy of the slab with one adsorbate, less those of the relaxed clean slab and the free adsorbate, so that a negative one means binding. It has no zero-point, thermal or spin–orbit term.", "method": "Plane-wave PAW DFT, with a dipole correction and Gaussian smearing of 0.01 eV, extrapolated to none. r²SCAN+rVV10 relaxed the slabs at a cutoff of 570 eV with the Γ point. rev-vdW-DF2, RPBE-D3, HSE06-D3 and ωB97M-V are self-consistent single points on those structures, at 510 eV (570 for ωB97M-V). D3 is the dftd3 library's, with zero damping for RPBE and Becke–Johnson damping for HSE06. The free adsorbate is in a box, at Γ, relaxed from a conformer that the learned potential OrbMol chose. The DFT code's cutoffs are the middle of a smooth edge, and its single points have its search for lower electronic states. The slab's runs have no spin, and that with the adsorbate was tested for a magnetic state.", "slab": "The slab was cut from the bulk crystal, with 3 trilayers, of which the lowest is held. Its back is bare and relaxed. Its cell has 72 O and 36 Hf, and one adsorbate on one side, which is 0.76 per nm².", "search": "The learned potential PET-MAD with D3 and another learned potential proposed poses from 240 starts and 72 further moves. DFT took a few steps in 10 trials, and went on to relax 4. The search was for the whole molecule, and didn't look for its reactions, whose products may lie much lower. Starts were put in contact, so a barrier may lie between the gas and a structure here.", "known_errors": "Against 25 measured energies of small molecules on bare MgO, TiO₂ and ZnO, r²SCAN+rVV10 passed our check. It missed them by 0.12 eV on average (20% of their mean), always binding too strongly, and changes between like cases by 0.08 eV (23%). The other methods' errors in the energies were 9% in rev-vdW-DF2, 17% in RPBE-D3, 24% in HSE06-D3 and 19% in ωB97M-V. None of those adsorbates had Al or Cl, so this case counts as unchecked. In 76 adsorptions of molecules on silicon and, less often, its oxide and nitride, mostly weak ones, the mean differences from our values corrected to CCSD(T) were 8% (0.05 eV) for r²SCAN+rVV10, 10% for rev-vdW-DF2, 12% for ωB97M-V, 15% for RPBE-D3 and 17% for HSE06-D3. In 70 random cases, two searches that were at least as thorough as this one differed by over 0.05 eV in five (by up to 1.2 eV, or about 50%), and in a sixth only one of them found a minimum with the molecule whole. So a lower structure is missed in a few per cent or more. In 25 cases, 1.3 to 2 times the area moved the energy by 0.02 eV on average (1%), and 0.19 at most. In 27 cases on nine crystalline faces, a slab half as thick again moved it by 0.01 eV on average (1%) and 0.08 at most, but on rutile TiO₂(110) the thickness moved it by up to 0.3 eV (12%).", "notes": ["The energies count from a single molecule, but its vapour can be largely dimers or larger clusters, from which it would bind less strongly."], "adsorption_energy_eV": {"r²SCAN+rVV10": -2.94, "rev-vdW-DF2": -2.51, "RPBE-D3": -2.32, "HSE06-D3": -3.08, "ωB97M-V": -3.0}, "agreement": "The 5 functionals agree on the sign. They span 0.76 eV, or 26% of r²SCAN+rVV10's value.", "the_same_from_half_of_[AlMe2Cl]2_eV": {"r²SCAN+rVV10": -2.22, "rev-vdW-DF2": -1.87, "RPBE-D3": -1.74, "HSE06-D3": -2.37, "ωB97M-V": -2.31}, "log10_of_the_desorption_rate_per_s": {"about": "Only an estimate, which takes the binding energy for the barrier. Its prefactor of 1e16 per second is assumed, and could be off by two or three powers of ten. Each 0.1 eV of error in the energy is about another, and r²SCAN+rVV10 mostly binds too strongly, so the true rate is probably higher, and may lie outside the range. A reaction may come first.", "150 °C": {"r²SCAN+rVV10": -19, "range_over_the_functionals": [-21, -12]}, "300 °C": {"r²SCAN+rVV10": -10, "range_over_the_functionals": [-11, -4]}}, "in_r²SCAN+rVV10": {"geometry": {"about": "A bond here is a distance within 0.4 Å of the sum of two covalent radii, or 0.3 Å with H.", "binding": "Its Al is bonded to 1 O of the surface; its Cl is bonded to 1 Hf of the surface; 1 of its C is bonded to 1 Hf of the surface.", "bonds_to_the_surface": {"adsorbate Al (which had bonds to 2 C and 1 Cl) to surface O (which had bonds to 2 Hf)": {"ang": [1.76], "bond_index_ICOBI": [0.59]}, "adsorbate Cl (which had bonds to 1 Al) to surface Hf (which had bonds to 6 O)": {"ang": [2.68], "bond_index_ICOBI": [0.41]}, "adsorbate C (which had bonds to 1 Al and 3 H) to surface Hf (which had bonds to 6 O)": {"ang": [2.81], "bond_index_ICOBI": [0.17]}}, "height_of_its_lowest_Cl_over_the_outermost_O_ang": 1.32, "its_most_changed_bonds_free_and_adsorbed_ang": {"Al–Cl": [[2.112, 2.303]], "Al–C": [[1.937, 2.012], [1.937, 1.942]]}, "angles_free_and_adsorbed_deg": {"at its bonded Al": [[116.4, 116.5, 127.1], [105.9, 108.1, 118.3]]}, "largest_move_in_the_slab_but_for_H_ang": {"O": 0.25}, "shortest_distance_to_its_periodic_images_ang": 7.39}, "parts_of_the_energy_eV": {"straining_the_slab": 0.8, "straining_the_adsorbate": 0.92, "joining_the_two_in_those_shapes": -4.66}, "rVV10's_term_within_the_whole_eV": -0.43, "bader_charges_e": {"net_on_the_adsorbate's_atoms": 0.11, "at_its_closest_bonds_before_and_after": {"adsorbate Al (which had bonds to 2 C and 1 Cl)": [2.36, 2.45], "surface O (which had bonds to 2 Hf)": [-1.25, -1.5], "adsorbate Cl (which had bonds to 1 Al)": [-0.85, -0.81], "adsorbate C (which had bonds to 1 Al and 3 H)": [-0.77, -0.74]}}, "dipole_of_the_free_adsorbate_debye": 2.09, "shift_of_the_vacuum_level_on_adsorption_eV": 0.11, "structure": {"about": "In Å, from the slab's nearest atom, with z along the outward normal.", "cell_ang": [[11.87, 0.0, 0.0], [-4.945, 11.033, 0.0], [0.0, 0.0, 30.0]], "adsorbate": ["Al 0.05 0.72 1.60", "C 0.96 -0.26 3.01", "H 1.01 0.30 3.95", "H 1.98 -0.50 2.72", "H 0.45 -1.21 3.23", "C -1.88 1.22 1.87", "H -2.00 0.75 2.86", "H -2.74 0.81 1.33", "H -2.09 2.28 2.01", "Cl 1.26 2.66 1.31"], "nearest_atoms_of_the_slab": ["O 0.00 0.00 0.00", "Hf -1.73 0.85 -0.90", "O -2.82 2.74 -0.50", "O -2.85 -1.07 -0.54", "Hf 1.54 3.01 -1.34", "O 3.54 2.59 -0.68", "O -0.46 2.44 -1.19", "O 2.81 -0.98 -0.47", "O 0.40 4.80 -1.13", "O -3.48 0.90 -2.16", "Hf 1.01 -0.92 -1.54", "O 1.95 1.03 -1.94", "Hf -4.72 -0.66 -1.45", "Hf -1.61 4.25 -1.21"]}}, "orbital_levels_from_the_vacuum_eV": {"about": "A thin slab's edges differ from a thick crystal's, and may be those of either face. An empty level within 1.2 eV of the vacuum is left out.", "r²SCAN+rVV10": {"clean_slab_over_the_whole_zone": {"highest_filled": -6.84, "lowest_empty": -2.36}, "free_adsorbate": {"highest_filled": -6.88}, "clean_slab_on_the_mesh": {"highest_filled": -6.86, "lowest_empty": -2.3}, "with_the_adsorbate_on_the_mesh": {"highest_filled": -6.84, "lowest_empty": -2.42, "shares_of_those_on_the_adsorbate": [0.9, 0.01]}}, "HSE06": {"clean_slab_over_the_whole_zone": {"highest_filled": -7.52, "lowest_empty": -1.91}, "free_adsorbate": {"highest_filled": -7.51}, "with_the_adsorbate_on_the_mesh": {"highest_filled": -7.44, "lowest_empty": -1.99, "shares_of_those_on_the_adsorbate": [0.9, 0.01]}}}, "runs_below": "They are those on the slab with its adsorbate, and any that ran out of memory. The references' had like inputs, and are left out with their warnings. The first steps were stopped after six on purpose, which the DFT code can call a failure.", "run_times": ["relaxations with a learned potential, and not DFT, 2 runs (118 atoms): 2 to 52 s each on one shared H100.", "anneals by molecular dynamics, and relaxations with a learned potential, and not DFT (118 atoms): 26 s on one shared H100.", "search for poses with the learned potential PET-MAD-S 1.6.0 and D3 (118 atoms): 1,186 s on 16 vCPUs (AMD EPYC).", "r²SCAN+rVV10 first steps from several poses in the DFT code, 3 runs (118 atoms): 268 to 508 s each on 8 vCPUs (AMD EPYC).", "r²SCAN+rVV10 relaxation, 4 runs (118 atoms): 49 to 349 s each on 8 vCPUs (AMD EPYC).", "run in the DFT code that needed more memory, 2 runs: 62 to 174 s each on 8 vCPUs (AMD EPYC).", "r²SCAN+rVV10 single point (118 atoms): 232 s on 16 vCPUs (AMD EPYC).", "rev-vdW-DF2 and RPBE single points (118 atoms): 55 s on 8 vCPUs (AMD EPYC).", "HSE06 single point (118 atoms): 20 s on one H200.", "ωB97M-V single point (118 atoms): 47 s on one H200."]}